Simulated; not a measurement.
{"material": "CuPd(110) on NaTaO₃(010) (orthorhombic perovskite structure)", "family": "metal films on oxides and halides", "design": {"metal": "CuPd(110)", "substrate": "NaTaO3(010)"}, "interface": "CuPd(110) on NaTaO₃(010) (orthorhombic perovskite structure)", "metal_structure": "caesium chloride", "model": "A clean film on a clean face, at 0 K. It is strained to a common cell with at least six of its atoms to a layer, and never to a smaller one or a multiple of that, even where the two lattices match, so it usually meets the face at many different sites. The work of adhesion is the work to part them, or twice the metal's surface energy if that is less. The contact angle follows from it by the Young–Dupré equation.", "method": "r²SCAN+rVV10 with PAW at 450 eV, in the DFT code. The learned potential PET-MAD searched for the face's reconstruction and the film's placing, and DFT relaxed the lowest that it found, with the ceramic's lower half held and the film's outer layers rigid. There is no dipole correction. The ceramic's surface energy is that of the lowest reconstruction that PET-MAD found in short searches of the face's smallest cell and of larger ones, by r²SCAN+rVV10, with its own PAW datasets and a smooth cutoff centred on 540 eV. It was relaxed on the slab's top, and the underside's share was taken off, so that the value is for a slab with it on both faces. A longer search might lower it. Each material's crystal, the ceramic's surface energy, the metal's and an insulator's band edges were calculated once beforehand, and aren't among this design's timed runs. The crystals and edges are from the DFT code, and a surface energy whose method isn't given above is from the DFT code.", "check_against_measurements": {"summary": "The work of adhesion was compared with published wetting, mostly read at second hand (Harding 1970, Ogino 1973, Li 1992, Gladkikh 2015, and others). Nearly all is of liquid drops, whose works were divided by 0.78, the median ratio of the liquids' measured tensions to the calculated surface energies. On 46 pairs, changes were 0.73 J/m² off, against 0.84 for predicting none, but changes of substrate alone were no better than predicting none, and Fe, Co and Ni on silica came out about 1 J/m² too low. So the least change is supported only for a change of metal. A single contact angle, fitted to all pairs, does better, at 0.60. Pairs that reacted in the laboratory were left out, though some are allowed here, such as Ti on MgO. The angle was not scored, and the height and the barrier are unchecked. Three pairs that were found later, on Y₂O₃ and BaTiO₃, were missed by 0.4 to 0.6 J/m², and leave those figures nearly as they are. Only 16 of the listed crystals were compared, so the rest are unchecked, as are films of Sb, Bi and compounds.", "properties": {"work of adhesion": {"bar": "missed, with an error in a change of 0.73 J/m² where at most 0.45 was allowed, and 73% of signs right where 80% were needed", "least_change_taken_as_resolved": "0.8 J/m²"}}, "failed": {"a work of adhesion's change between two substrates": "an error in a change of 0.68 J/m², against a bar of 0.45 and 0.60 for predicting no change"}}, "warnings": ["This face is polar, so half of its outermost plane was moved to the slab's other side. A real one may be compensated otherwise.", "There is no Hubbard U, and no spin unless the metal is a magnet, so electrons that pass to the oxide's cations are poorly described.", "The film is perfectly ordered, and none of its elements is let gather at a face. Its contact angle is only formal."], "caution": "Some of these results are doubtful; see the notes after them.", "work_of_adhesion_J_per_m2": null, "work_to_part_J_per_m2": null, "work_to_part_before_sides_relax_J_per_m2": null, "work_to_part_by_PET_MAD_J_per_m2": null, "given_back_as_sides_relax_J_per_m2": null, "contact_angle_degrees": null, "metal_surface_energy_J_per_m2": 1.95, "ceramic_surface_energy_mean_of_both_faces_J_per_m2": 1.21, "first_layer_above_highest_ceramic_atom_angstrom": 2.08, "first_layer_to_nearest_ceramic_atom": {"Cu–Ta": {"least_angstrom": 3.45, "mean_angstrom": 4.08, "film_atoms": 9, "film_atoms_near_the_least": 3, "near_means_within_angstrom": 0.35}, "Cu–O": {"least_angstrom": 2.02, "mean_angstrom": 2.84, "film_atoms": 9, "film_atoms_near_the_least": 3, "near_means_within_angstrom": 0.35}, "Cu–Na": {"least_angstrom": 2.62, "mean_angstrom": 3.0, "film_atoms": 9, "film_atoms_near_the_least": 5, "near_means_within_angstrom": 0.35}, "Pd–Ta": {"least_angstrom": 3.53, "mean_angstrom": 4.06, "film_atoms": 9, "film_atoms_near_the_least": 2, "near_means_within_angstrom": 0.35}, "Pd–O": {"least_angstrom": 2.36, "mean_angstrom": 2.93, "film_atoms": 9, "film_atoms_near_the_least": 4, "near_means_within_angstrom": 0.35}, "Pd–Na": {"least_angstrom": 2.68, "mean_angstrom": 3.09, "film_atoms": 9, "film_atoms_near_the_least": 5, "near_means_within_angstrom": 0.35}}, "in_the_top_angstrom_of_a_cell_of_the_bare_face": "1 Na and 2 O, for the reconstruction under the film", "area_angstrom2": 119.6, "film_principal_strains": [0.0579, 0.0101], "angle_as_laid_between_film_shortest_in_plane_bond_and_face_shortest_repeat_degrees": 0.0, "k_mesh": [5, 1, 1], "electron_barrier_with_HSE06_edges_eV": null, "ceramic_HSE06_gap_on_its_mesh_eV": 4.28, "barrier_range_over_the_middle_atoms_eV": null, "barrier_definition": "The bulk's HSE06 conduction edge, lined up on the electrostatic potential at the slab's middle atoms, less the slab's r²SCAN+rVV10 Fermi level. The range is the span of those atoms' line-ups. That span is between single sites of a thin, relaxed slab, and isn't the mean's error. In 173 test designs the innermost atoms alone moved the mean by at most about 0.25 eV.", "bulk_HSE06_and_r2SCAN_edges_seconds_on_16_CPUs": 293, "crystals": ["NaTaO₃ is indexed in Pnma, with a = 5.504 Å, b = 7.742 Å, c = 5.435 Å, as DFT relaxed it. It started from the Crystallography Open Database's entry 2310716, which PET-MAD relaxed first.", "CuPd is indexed in Pm-3m, with a = 2.966 Å, as DFT relaxed it. It started from the Crystallography Open Database's entry 9008813, which PET-MAD relaxed first."], "structure_relaxed_by_PET_MAD": {"cell_angstrom": [[5.435, 0.0, 0.0], [0.0, 22.015, 0.0], [0.0, 0.0, 34.784]], "elements": ["Ta", "Ta", "Ta", "Ta", "O", "O", "O", "O", "O", "O", "O", "O", "Na", "Na", "Na", "Na", "Na", "Na", "Na", "Na", "O", "O", "O", "O", "O", "O", "O", "O", "O", "O", "O", "O", "O", "O", "O", "O", "Ta", "Ta", "Ta", "Ta", "Ta", "Ta", "Ta", "Ta", "O", "O", "O", "O", "O", "O", "O", "O", "Na", "Na", "Na", "Na", "Na", "Na", "Na", "Na", "O", "O", "O", "O", "O", "O", "O", "O", "O", "O", "O", "O", "O", "O", "O", "O", "Ta", "Ta", "Ta", "Ta", "Ta", "Ta", "Ta", "Ta", "O", "O", "O", "O", "O", "O", "O", "O", "Na", "Na", "Na", "Na", "Na", "Na", "Na", "Na", "O", "O", "O", "O", "O", "O", "O", "O", "O", "O", "O", "O", "O", "O", "O", "O", "Ta", "Ta", "Ta", "Ta", "Ta", "Ta", "Ta", "Ta", "O", "O", "O", "O", "O", "O", "O", "O", "Na", "Na", "Na", "Na", "Na", "Na", "Na", "Na", "O", "O", "O", "O", "O", "O", "O", "O", "O", "O", "O", "O", "O", "O", "O", "O", "Ta", "Ta", "Ta", "Ta", "Pd", "Pd", "Pd", "Pd", "Pd", "Pd", "Pd", "Pd", "Pd", "Cu", "Cu", "Cu", "Cu", "Cu", "Cu", "Cu", "Cu", "Cu", "Pd", "Pd", "Pd", "Pd", "Pd", "Pd", "Pd", "Pd", "Pd", "Cu", "Cu", "Cu", "Cu", "Cu", "Cu", "Cu", "Cu", "Cu", "Pd", "Pd", "Pd", "Pd", "Pd", "Pd", "Pd", "Pd", "Pd", "Cu", "Cu", "Cu", "Cu", "Cu", "Cu", "Cu", "Cu", "Cu", "Pd", "Pd", "Pd", "Pd", "Pd", "Pd", "Pd", "Pd", "Pd", "Cu", "Cu", "Cu", "Cu", "Cu", "Cu", "Cu", "Cu", "Cu"], "positions_angstrom": [[1.242, 20.54, 6.962], [1.242, 4.029, 6.962], [1.242, 9.533, 6.962], [1.242, 15.036, 6.962], [2.192, 21.663, 5.887], [2.192, 5.152, 5.887], [2.192, 10.656, 5.887], [2.192, 16.16, 5.887], [0.294, 2.871, 5.948], [0.294, 8.375, 5.948], [0.294, 13.879, 5.948], [0.294, 19.383, 5.948], [3.816, 6.709, 6.636], [3.816, 12.213, 6.636], [3.816, 17.716, 6.636], [3.816, 1.205, 6.636], [3.951, 3.98, 5.5], [3.951, 9.484, 5.5], [3.951, 14.988, 5.5], [3.951, 20.492, 5.5], [5.234, 21.787, 7.498], [5.234, 5.275, 7.498], [5.234, 10.779, 7.498], [5.234, 16.283, 7.498], [2.85, 2.97, 7.484], [2.85, 8.474, 7.484], [2.85, 13.977, 7.484], [2.85, 19.481, 7.484], [1.143, 3.884, 9.1], [1.143, 9.388, 9.1], [1.143, 14.891, 9.1], [1.143, 20.395, 9.1], [1.625, 1.133, 9.268], [1.625, 6.637, 9.268], [1.625, 12.141, 9.268], [1.625, 17.645, 9.268], [0.058, 0.085, 9.435], [0.058, 5.589, 9.435], [0.058, 11.093, 9.435], [0.058, 16.596, 9.435], [2.795, 2.81, 9.454], [2.795, 8.314, 9.454], [2.795, 13.818, 9.454], [2.795, 19.322, 9.454], [4.304, 1.579, 9.598], [4.304, 7.083, 9.598], [4.304, 12.587, 9.598], [4.304, 18.091, 9.598], [3.91, 4.309, 9.819], [3.91, 9.813, 9.819], [3.91, 15.317, 9.819], [3.91, 20.821, 9.819], [2.743, 0.162, 11.366], [2.743, 5.666, 11.366], [2.743, 11.17, 11.366], [2.743, 16.674, 11.366], [5.417, 2.945, 11.358], [5.417, 8.448, 11.358], [5.417, 13.952, 11.358], [5.417, 19.456, 11.358], [0.402, 5.394, 11.372], [0.402, 10.897, 11.372], [0.402, 16.401, 11.372], [0.402, 21.905, 11.372], [2.32, 2.685, 11.369], [2.32, 8.188, 11.369], [2.32, 13.692, 11.369], [2.32, 19.196, 11.369], [3.858, 4.342, 13.015], [3.858, 9.846, 13.015], [3.858, 15.35, 13.015], [3.858, 20.854, 13.015], [4.294, 1.59, 13.015], [4.294, 7.094, 13.015], [4.294, 12.598, 13.015], [4.294, 18.102, 13.015], [2.717, 2.752, 13.304], [2.717, 8.256, 13.304], [2.717, 13.76, 13.304], [2.717, 19.263, 13.304], [0.0, 0.0, 13.304], [0.0, 5.504, 13.304], [0.0, 11.008, 13.304], [0.0, 16.511, 13.304], [1.573, 1.17, 13.63], [1.569, 6.664, 13.63], [1.572, 12.177, 13.632], [1.575, 17.69, 13.639], [1.148, 3.915, 13.611], [1.142, 9.417, 13.591], [1.148, 14.931, 13.594], [1.146, 20.435, 13.605], [2.684, 5.329, 15.265], [2.694, 10.825, 15.254], [2.711, 16.311, 15.236], [2.704, 21.856, 15.275], [0.034, 2.598, 15.26], [0.006, 8.119, 15.235], [0.025, 13.617, 15.24], [0.05, 19.12, 15.254], [5.066, 0.071, 15.296], [5.013, 5.565, 15.26], [5.023, 11.074, 15.248], [5.04, 16.565, 15.251], [3.104, 2.844, 15.287], [3.101, 8.367, 15.253], [3.126, 13.874, 15.249], [3.148, 19.407, 15.257], [1.15, 3.95, 16.852], [1.155, 9.455, 16.791], [1.223, 14.962, 16.795], [1.23, 20.478, 16.845], [1.572, 1.196, 17.135], [1.556, 6.674, 17.018], [1.595, 12.17, 17.04], [1.619, 17.685, 16.965], [0.081, 21.97, 17.205], [0.046, 5.473, 17.152], [0.057, 10.974, 17.151], [0.097, 16.475, 17.151], [2.775, 2.698, 17.212], [2.731, 8.187, 17.179], [2.765, 13.68, 17.173], [2.788, 19.174, 17.163], [4.301, 1.59, 17.442], [4.293, 7.128, 17.381], [4.345, 12.633, 17.341], [4.371, 18.124, 17.36], [3.805, 4.412, 17.55], [3.82, 9.891, 17.514], [3.912, 15.365, 17.538], [3.905, 20.848, 17.61], [1.398, 20.436, 20.802], [1.175, 4.124, 20.74], [1.175, 9.707, 20.794], [1.442, 15.076, 20.799], [1.738, 1.176, 20.146], [1.022, 7.059, 20.179], [1.244, 12.429, 20.131], [1.453, 17.767, 20.238], [0.059, 5.319, 19.157], [0.08, 10.782, 19.129], [0.255, 16.229, 19.117], [0.226, 21.657, 19.207], [2.491, 3.062, 19.18], [2.413, 8.547, 19.109], [2.579, 13.979, 19.131], [2.587, 19.394, 19.146], [2.85, 5.67, 20.599], [2.94, 10.981, 20.603], [3.257, 16.302, 20.713], [3.256, 21.592, 20.862], [4.584, 3.41, 21.02], [4.726, 8.606, 20.742], [5.043, 13.932, 20.649], [5.013, 19.232, 20.702], [3.83, 4.434, 19.691], [3.876, 9.782, 19.619], [4.122, 15.128, 19.625], [4.135, 20.494, 19.691], [2.116, 3.914, 23.256], [3.958, 23.518, 23.125], [0.348, 6.356, 23.131], [2.194, 11.277, 23.043], [4.057, 8.73, 22.979], [0.261, 13.712, 23.034], [2.129, 18.645, 23.149], [3.846, 16.25, 22.99], [0.354, 21.117, 23.226], [3.021, 6.315, 22.772], [4.801, 3.918, 22.955], [1.311, 8.777, 23.257], [2.993, 13.748, 23.127], [4.908, 11.231, 23.113], [1.154, 16.213, 23.232], [3.096, 21.116, 22.946], [4.879, 18.692, 22.759], [1.243, 23.516, 23.162], [3.975, 5.183, 25.047], [0.294, 2.769, 25.127], [2.333, 7.524, 25.086], [3.958, 12.497, 25.136], [0.389, 10.098, 25.17], [2.093, 14.918, 25.166], [3.944, 19.824, 25.037], [0.156, 17.483, 25.075], [2.185, 22.243, 25.125], [1.225, 5.198, 25.186], [3.06, 2.686, 25.182], [4.983, 7.659, 25.134], [1.239, 12.51, 25.065], [3.124, 10.005, 25.057], [4.799, 14.994, 25.063], [1.242, 19.825, 25.179], [2.944, 17.348, 25.139], [4.856, 22.321, 25.177], [2.15, 3.945, 27.187], [3.961, 23.514, 27.187], [0.338, 6.391, 27.187], [2.15, 11.283, 27.187], [3.961, 8.837, 27.187], [0.338, 13.729, 27.187], [2.15, 18.622, 27.187], [3.961, 16.175, 27.187], [0.338, 21.068, 27.187], [3.056, 6.391, 27.187], [4.867, 3.945, 27.187], [1.244, 8.837, 27.187], [3.056, 13.729, 27.187], [4.867, 11.283, 27.187], [1.244, 16.175, 27.187], [3.056, 21.068, 27.187], [4.867, 18.621, 27.187], [1.244, 23.514, 27.187], [3.961, 5.168, 29.284], [0.338, 2.722, 29.284], [2.15, 7.614, 29.284], [3.961, 12.506, 29.284], [0.338, 10.06, 29.284], [2.15, 14.952, 29.284], [3.961, 19.844, 29.284], [0.338, 17.398, 29.284], [2.15, 22.291, 29.284], [1.244, 5.168, 29.284], [3.056, 2.722, 29.284], [4.867, 7.614, 29.284], [1.244, 12.506, 29.284], [3.056, 10.06, 29.284], [4.867, 14.952, 29.284], [1.244, 19.844, 29.284], [3.056, 17.398, 29.284], [4.867, 22.291, 29.284]]}, "structure_relaxed_by_DFT": {"cell_angstrom": [[5.435, 0.0, 0.0], [0.0, 22.015, 0.0], [0.0, 0.0, 34.784]], "elements": ["Ta", "Ta", "Ta", "Ta", "O", "O", "O", "O", "O", "O", "O", "O", "Na", "Na", "Na", "Na", "Na", "Na", "Na", "Na", "O", "O", "O", "O", "O", "O", "O", "O", "O", "O", "O", "O", "O", "O", "O", "O", "Ta", "Ta", "Ta", "Ta", "Ta", "Ta", "Ta", "Ta", "O", "O", "O", "O", "O", "O", "O", "O", "Na", "Na", "Na", "Na", "Na", "Na", "Na", "Na", "O", "O", "O", "O", "O", "O", "O", "O", "O", "O", "O", "O", "O", "O", "O", "O", "Ta", "Ta", "Ta", "Ta", "Ta", "Ta", "Ta", "Ta", "O", "O", "O", "O", "O", "O", "O", "O", "Na", "Na", "Na", "Na", "Na", "Na", "Na", "Na", "O", "O", "O", "O", "O", "O", "O", "O", "O", "O", "O", "O", "O", "O", "O", "O", "Ta", "Ta", "Ta", "Ta", "Ta", "Ta", "Ta", "Ta", "O", "O", "O", "O", "O", "O", "O", "O", "Na", "Na", "Na", "Na", "Na", "Na", "Na", "Na", "O", "O", "O", "O", "O", "O", "O", "O", "O", "O", "O", "O", "O", "O", "O", "O", "Ta", "Ta", "Ta", "Ta", "Pd", "Pd", "Pd", "Pd", "Pd", "Pd", "Pd", "Pd", "Pd", "Cu", "Cu", "Cu", "Cu", "Cu", "Cu", "Cu", "Cu", "Cu", "Pd", "Pd", "Pd", "Pd", "Pd", "Pd", "Pd", "Pd", "Pd", "Cu", "Cu", "Cu", "Cu", "Cu", "Cu", "Cu", "Cu", "Cu", "Pd", "Pd", "Pd", "Pd", "Pd", "Pd", "Pd", "Pd", "Pd", "Cu", "Cu", "Cu", "Cu", "Cu", "Cu", "Cu", "Cu", "Cu", "Pd", "Pd", "Pd", "Pd", "Pd", "Pd", "Pd", "Pd", "Pd", "Cu", "Cu", "Cu", "Cu", "Cu", "Cu", "Cu", "Cu", "Cu"], "positions_angstrom": [[1.242, 20.54, 6.962], [1.242, 4.029, 6.962], [1.242, 9.533, 6.962], [1.242, 15.036, 6.962], [2.192, 21.663, 5.887], [2.192, 5.152, 5.887], [2.192, 10.656, 5.887], [2.192, 16.16, 5.887], [0.294, 2.871, 5.948], [0.294, 8.375, 5.948], [0.294, 13.879, 5.948], [0.294, 19.383, 5.948], [3.816, 6.709, 6.636], [3.816, 12.213, 6.636], [3.816, 17.716, 6.636], [3.816, 1.205, 6.636], [3.951, 3.98, 5.5], [3.951, 9.484, 5.5], [3.951, 14.988, 5.5], [3.951, 20.492, 5.5], [5.234, 21.787, 7.498], [5.234, 5.275, 7.498], [5.234, 10.779, 7.498], [5.234, 16.283, 7.498], [2.85, 2.97, 7.484], [2.85, 8.474, 7.484], [2.85, 13.977, 7.484], [2.85, 19.481, 7.484], [1.143, 3.884, 9.1], [1.143, 9.388, 9.1], [1.143, 14.891, 9.1], [1.143, 20.395, 9.1], [1.625, 1.133, 9.268], [1.625, 6.637, 9.268], [1.625, 12.141, 9.268], [1.625, 17.645, 9.268], [0.058, 0.085, 9.435], [0.058, 5.589, 9.435], [0.058, 11.093, 9.435], [0.058, 16.596, 9.435], [2.795, 2.81, 9.454], [2.795, 8.314, 9.454], [2.795, 13.818, 9.454], [2.795, 19.322, 9.454], [4.304, 1.579, 9.598], [4.304, 7.083, 9.598], [4.304, 12.587, 9.598], [4.304, 18.091, 9.598], [3.91, 4.309, 9.819], [3.91, 9.813, 9.819], [3.91, 15.317, 9.819], [3.91, 20.821, 9.819], [2.743, 0.162, 11.366], [2.743, 5.666, 11.366], [2.743, 11.17, 11.366], [2.743, 16.674, 11.366], [5.417, 2.945, 11.358], [5.417, 8.448, 11.358], [5.417, 13.952, 11.358], [5.417, 19.456, 11.358], [0.402, 5.394, 11.372], [0.402, 10.897, 11.372], [0.402, 16.401, 11.372], [0.402, 21.905, 11.372], [2.32, 2.685, 11.369], [2.32, 8.188, 11.369], [2.32, 13.692, 11.369], [2.32, 19.196, 11.369], [3.858, 4.342, 13.015], [3.858, 9.846, 13.015], [3.858, 15.35, 13.015], [3.858, 20.854, 13.015], [4.294, 1.59, 13.015], [4.294, 7.094, 13.015], [4.294, 12.598, 13.015], [4.294, 18.102, 13.015], [2.717, 2.752, 13.304], [2.717, 8.256, 13.304], [2.717, 13.76, 13.304], [2.717, 19.263, 13.304], [0.0, 0.0, 13.304], [0.0, 5.504, 13.304], [0.0, 11.008, 13.304], [0.0, 16.511, 13.304], [1.576, 1.163, 13.622], [1.574, 6.66, 13.623], [1.576, 12.171, 13.624], [1.578, 17.682, 13.63], [1.143, 3.908, 13.594], [1.136, 9.411, 13.576], [1.143, 14.923, 13.578], [1.142, 20.426, 13.586], [2.687, 5.31, 15.256], [2.694, 10.814, 15.25], [2.712, 16.302, 15.229], [2.704, 21.84, 15.263], [0.032, 2.586, 15.251], [0.005, 8.108, 15.23], [0.022, 13.612, 15.234], [0.045, 19.116, 15.243], [5.06, 0.047, 15.273], [5.01, 5.555, 15.24], [5.021, 11.07, 15.233], [5.039, 16.556, 15.236], [3.112, 2.849, 15.262], [3.105, 8.378, 15.236], [3.127, 13.878, 15.234], [3.148, 19.404, 15.24], [1.161, 3.942, 16.824], [1.16, 9.455, 16.766], [1.227, 14.958, 16.773], [1.232, 20.464, 16.822], [1.577, 1.18, 17.053], [1.551, 6.675, 16.958], [1.591, 12.17, 17.011], [1.622, 17.676, 16.934], [0.086, 21.959, 17.196], [0.054, 5.459, 17.142], [0.058, 10.964, 17.145], [0.1, 16.469, 17.146], [2.772, 2.678, 17.197], [2.73, 8.175, 17.167], [2.762, 13.674, 17.166], [2.783, 19.166, 17.156], [4.313, 1.581, 17.402], [4.292, 7.119, 17.348], [4.344, 12.629, 17.316], [4.375, 18.12, 17.333], [3.815, 4.391, 17.51], [3.825, 9.881, 17.491], [3.919, 15.357, 17.518], [3.909, 20.838, 17.581], [1.398, 20.43, 20.812], [1.185, 4.137, 20.735], [1.166, 9.711, 20.812], [1.447, 15.07, 20.818], [1.702, 1.2, 20.266], [1.026, 7.047, 20.211], [1.242, 12.425, 20.13], [1.45, 17.768, 20.26], [0.071, 5.321, 19.12], [0.081, 10.782, 19.11], [0.262, 16.233, 19.1], [0.233, 21.672, 19.18], [2.495, 3.018, 19.145], [2.408, 8.534, 19.082], [2.579, 13.972, 19.112], [2.585, 19.383, 19.124], [2.834, 5.646, 20.481], [2.934, 10.976, 20.576], [3.254, 16.297, 20.688], [3.25, 21.583, 20.838], [4.596, 3.416, 20.998], [4.725, 8.604, 20.712], [5.045, 13.928, 20.626], [5.012, 19.24, 20.668], [3.838, 4.41, 19.651], [3.87, 9.776, 19.601], [4.126, 15.127, 19.612], [4.134, 20.499, 19.67], [2.116, 3.918, 23.241], [3.948, 23.521, 23.114], [0.348, 6.357, 23.134], [2.189, 11.272, 23.041], [4.072, 8.764, 22.974], [0.259, 13.719, 23.028], [2.129, 18.641, 23.147], [3.836, 16.236, 22.989], [0.355, 21.126, 23.216], [3.026, 6.344, 22.918], [4.786, 3.928, 22.938], [1.338, 8.763, 23.249], [2.998, 13.736, 23.128], [4.898, 11.253, 23.115], [1.135, 16.221, 23.226], [3.103, 21.108, 22.956], [4.874, 18.698, 22.787], [1.24, 23.522, 23.17], [3.981, 5.169, 25.058], [0.283, 2.774, 25.112], [2.285, 7.551, 25.126], [3.957, 12.501, 25.128], [0.384, 10.089, 25.143], [2.093, 14.922, 25.143], [3.946, 19.827, 25.037], [0.177, 17.479, 25.079], [2.183, 22.244, 25.116], [1.239, 5.194, 25.17], [3.043, 2.68, 25.164], [4.936, 7.657, 25.12], [1.234, 12.509, 25.055], [3.122, 10.013, 25.05], [4.803, 14.993, 25.055], [1.238, 19.83, 25.16], [2.966, 17.345, 25.128], [4.854, 22.326, 25.16], [2.149, 3.946, 27.161], [3.96, 23.515, 27.161], [0.337, 6.392, 27.161], [2.149, 11.284, 27.161], [3.96, 8.838, 27.161], [0.337, 13.73, 27.161], [2.149, 18.623, 27.161], [3.96, 16.177, 27.161], [0.337, 21.069, 27.161], [3.055, 6.392, 27.161], [4.866, 3.946, 27.161], [1.243, 8.838, 27.161], [3.055, 13.73, 27.161], [4.866, 11.284, 27.161], [1.243, 16.177, 27.161], [3.055, 21.069, 27.161], [4.866, 18.623, 27.161], [1.243, 23.515, 27.161], [3.96, 5.169, 29.258], [0.337, 2.723, 29.258], [2.149, 7.615, 29.258], [3.96, 12.507, 29.258], [0.337, 10.061, 29.258], [2.149, 14.954, 29.258], [3.96, 19.846, 29.258], [0.337, 17.4, 29.258], [2.149, 22.292, 29.258], [1.243, 5.169, 29.258], [3.055, 2.723, 29.258], [4.866, 7.615, 29.258], [1.243, 12.507, 29.258], [3.055, 10.061, 29.258], [4.866, 14.954, 29.258], [1.243, 19.846, 29.258], [3.055, 17.4, 29.258], [4.866, 22.292, 29.258]]}, "notes_on_the_results": {"warnings": ["The film wasn't laid on the reconstruction whose surface energy is given, but on a costlier one. On the lower one its height, its structure and any barrier could differ a good deal."], "why_null": "Values of work_of_adhesion_J_per_m2, work_to_part_J_per_m2, work_to_part_before_sides_relax_J_per_m2, work_to_part_by_PET_MAD_J_per_m2, given_back_as_sides_relax_J_per_m2, contact_angle_degrees, electron_barrier_with_HSE06_edges_eV and barrier_range_over_the_middle_atoms_eV that aren't known to be sound are left out."}, "run_times": ["search of a film's placings with PET-MAD (232 atoms): 298 s on 16 vCPUs (AMD EPYC).", "r²SCAN+rVV10 relaxation of a slab, 5 runs (72 to 232 atoms): 77 to 770 s each on 16 vCPUs (AMD EPYC, Intel Xeon).", "r²SCAN+rVV10 levels of a slab (232 atoms): 549 s on 16 vCPUs (Intel Xeon)."]}